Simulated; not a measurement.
{"case": "Cl as an interstitial at the interface of Ti₃SiC₂(0001) on 4H-SiC(0001)", "method": "The results below are calculated by density functional theory, and not measured. Each follows the name of its functional. The learned potential PET-MAD relaxed 128 starting structures. From its lowest, the roomiest holes and displacements of the best, r²SCAN in our DFT code (PAW, 500 eV, Gaussian smearing of 0.1 eV) relaxed 20 to 0.02 eV/Å on a shifted 4×4 k-mesh, and gave the listed sites' values on 8×8. The slab has a dipole correction. Its two ends are held, at the distance that PET-MAD's relaxation or else the clean cell gave, unless r²SCAN's stress across it was over 0.3 GPa and so reset that. HSE06, also in our DFT code, ran on the whole cell at r²SCAN's structures. Its value is its difference from r²SCAN on 5×5, added to r²SCAN's. Taking that on 4×4 instead moves the energies and shifts that are given by up to 0.03 eV. For 3 of HSE06's sites our DFT code warned that a state with a gap or unpaired electrons might lie lower, which wasn't pursued. Band edges are the bulk crystal's in the same functional, placed in the cell by the potential at its atoms. For the lower density, only each region's lowest site, and any undistorted rival of a distorted one, were relaxed again by r²SCAN in a wider cell, with spin where they had it and values on 3×3. The meshes leave a change of under about 0.03 eV between the densities unresolved. A site has spin only where a moment is given. Nothing has spin–orbit coupling.", "check_against_measurements": "Too few measurements were found to check this method on compounds: r²SCAN missed 5 measured shifts of the barrier, all but one by hydrogen at an unknown density, by 0.06 eV (root mean square), against 0.14 eV for guessing no change. At contacts on Si and Ge the same method failed its checks of both segregation energies and shifts. No measurement tested a segregation or partition energy at a contact on a compound, which site is lowest, the barriers themselves, or any value in HSE06 or at the lower density.", "numerical_checks": "In 24 cases at contacts, r²SCAN single points in VASP came within 0.08 eV of our DFT code's for one segregation energy each and any shift, and a finer k-mesh moved those by up to 0.04 eV. A longer search found no lower site for that energy but for a form of Se in Si that only a dense sheet can take. A slab thinner by a fifth moved four dopants' energies at one contact by up to 0.07 eV from the semiconductor's interior and 0.13 eV from the metal's.", "limits": "This is one ordered interface at 0 K, with one dopant atom in each cell. It has no steps, dislocations, vacancies, clusters or second phases, which can dominate a real sample, and nothing tests whether so much of the dopant would dissolve.", "interface": "Calculated figures here are r²SCAN's, unless another method is named. Ti₃SiC₂ (MAX phase, space group P6_3/mmc, with a = 3.07 and c = 17.68 Å before straining) is laid with its (0001) face on 4H-SiC(0001), and its [1 0 −1 0] direction along the semiconductor's [1 0 −1 0]. The semiconductor has r²SCAN's own lattice, and the contact is strained to fit it, by +0.3% both along that direction and across it. This orientation was picked because it fits a small cell, and needn't be the one in which a real film grows. The 4H-SiC ends in a plane of 4 Si. The next plane has 4 Ti, and the one over it 4 C. The bonds from the semiconductor to the contact, up to 1.2 times the sum of the covalent radii, are 12 Si–Ti of 2.72 Å and 4 C–Ti of 2.70 Å. The contact's interior is taken around its first Si plane, and so has only the Ti sites next to Si. The slab has 23 Å of the semiconductor under 16 Å of the contact. The contact's far face is held on the strained crystal's sites, and is covered by 4 hydrogen atoms, since it turned magnetic when bare. Hydrogen closes every bond of the semiconductor's far face. A thick or doped crystal would screen the semiconductor's polarisation, but this slab doesn't, so an electron's energy falls by 0.024 eV for each Å of depth. The learned potential PET-MAD searched over where the contact begins and how the two lie, and r²SCAN relaxed 3 of its lowest structures. The lowest of those was taken, with chemical potentials in the middle of their range. Short anneals with that potential then found no lower arrangement of the same atoms. The search may have missed a lower structure, and kept only abrupt ones, so any mixing or further reaction of the two crystals is left out. The structure wasn't compared with a measured one.", "definitions": "The segregation energy is that of the cell with Cl on the lowest site found at the interface, less that with it on the lowest found in one side's interior, both as an interstitial. It is negative where the dopant prefers the interface, which reaches from about 2.6 Å under the boundary to 4.1 Å over it. The boundary is the height at which 4H-SiC, below, meets Ti₃SiC₂. The energies in sites count from that lowest site at the interface. Every cell is neutral and has one dopant, so in an interior too the dopants form a sheet. Its carriers can pass to the other side, 1 to 2 nm away, so that reference isn't a bulk crystal's at a set Fermi level. The shift is the doped cell's barrier for electrons less the clean cell's, from the electrostatic potential at the deep atoms of each side, so that it includes any band bending in the first 1 to 2 nm. The barrier for holes changes by as much the other way. A barrier lies between the Fermi level and a band edge of bulk 4H-SiC, and is negative where the Fermi level is in that band. It wasn't tried in place of C, Si or Ti, where it may lie lower.", "warnings": ["Some of these results are doubtful; see the notes after them."], "dopant_density_in_1e14_per_cm2": 3.05, "segregation_energy_eV": {"from the interior of 4H-SiC": {"r2SCAN": -5.81, "HSE06": -5.56}, "from the interior of Ti₃SiC₂": {"r2SCAN": 1.22, "HSE06": 0.9}}, "electron_barrier_shift_eV": {"r2SCAN": -0.3, "HSE06": -0.41}, "lowest_site_at_the_interface": {"relaxed_in": "r2SCAN", "place": "the interface", "sort": "as an interstitial", "height_over_the_boundary_A": 0.1, "neighbours": "1 Si at 2.08 Å and 3 Ti at 2.32 to 2.33 Å", "largest_move_of_another_atom_A": 0.6}, "partition_energy_eV": {"inside Ti₃SiC₂ less inside 4H-SiC": {"r2SCAN": -7.03, "HSE06": -6.46}}, "barriers_eV": {"r2SCAN": {"clean": {"for electrons": 1.03, "for holes": 1.57}, "doped": {"for electrons": 0.73, "for holes": 1.87}}, "HSE06": {"clean": {"for electrons": 1.17, "for holes": 1.96}, "doped": {"for electrons": 0.76, "for holes": 2.37}}}, "at_a_lower_density_in_r2SCAN": {"dopant_density_in_1e14_per_cm2": 0.76, "segregation_energy_eV": {"from the interior of 4H-SiC": -5.09, "from the interior of Ti₃SiC₂": 3.48}, "electron_barrier_shift_eV": -0.08, "neighbours_at_the_interface": "1 Si at 1.99 Å and 3 Ti at 2.24 Å"}, "sites": [{"relaxed_in": "r2SCAN", "place": "the interior of 4H-SiC", "sort": "as an interstitial", "height_over_the_boundary_A": -15.1, "neighbours": "1 C at 1.70 Å and 2 Si at 2.05 to 2.31 Å", "largest_move_of_another_atom_A": 0.8, "counts_as_the_interface": false, "energy_eV": {"r2SCAN": 5.81, "HSE06": 5.56}, "raises_the_upper_ends_levels_against_the_lowers_by_eV": {"r2SCAN": 0.19}}, {"relaxed_in": "r2SCAN", "place": "the interface", "sort": "as an interstitial", "height_over_the_boundary_A": -2.5, "neighbours": "3 Si at 2.17 to 2.34 Å", "largest_move_of_another_atom_A": 0.8, "counts_as_the_interface": true, "energy_eV": {"r2SCAN": 5.19}, "electron_barrier_shift_eV": {"r2SCAN": -0.74}}, {"relaxed_in": "r2SCAN", "place": "the interface", "sort": "as an interstitial", "height_over_the_boundary_A": -0.2, "neighbours": "3 Ti at 2.29 Å", "counts_as_the_interface": true, "energy_eV": {"r2SCAN": 1.96}, "electron_barrier_shift_eV": {"r2SCAN": 0.6}}, {"relaxed_in": "r2SCAN", "place": "the interface", "sort": "as an interstitial", "height_over_the_boundary_A": 0.1, "neighbours": "1 Si at 2.08 Å and 3 Ti at 2.32 to 2.33 Å", "largest_move_of_another_atom_A": 0.6, "counts_as_the_interface": true, "energy_eV": {"r2SCAN": 0.0, "HSE06": 0.0}, "electron_barrier_shift_eV": {"r2SCAN": -0.3, "HSE06": -0.41}}, {"relaxed_in": "r2SCAN", "place": "the interior of Ti₃SiC₂", "sort": "as an interstitial", "height_over_the_boundary_A": 8.0, "neighbours": "6 Ti at 2.55 to 2.90 Å", "largest_move_of_another_atom_A": 2.8, "counts_as_the_interface": false, "energy_eV": {"r2SCAN": -1.22, "HSE06": -0.9}}], "change_in_an_electrons_potential_energy": {"about": "In r²SCAN, with the dopant on that lowest site: the median over the other atoms in slices of 4 Å, against the deep atoms of 4H-SiC.", "height_over_the_boundary_A": [-24, -22, -18, -14, -10, -6, -2, 2, 6, 10, 13, 17], "eV": [0.0, 0.0, 0.0, 0.0, 0.0, 0.0, 0.03, -0.03, 0.28, 0.31, 0.3, 0.29]}, "structures": {"about": "Cartesian positions in Å, both relaxed in r²SCAN. The doped one has the lowest site at the interface, and began from PET-MAD's relaxed structure. Atoms count from 1.", "cell": [[6.1552, 0.0, 0.0], [-3.0776, 5.3306, 0.0], [0.0, 0.0, 56.535]], "boundary_z": 31.9, "held_atoms": [1, 2, 9, 10, 17, 18, 25, 26, 33, 34, 35, 36, 109, 110, 116, 117, 123, 124, 130, 131, 133, 134, 135, 136], "clean": ["C -0.002 3.566 7.616", "Si 1.537 4.454 8.207", "C 1.536 4.454 10.091", "Si -0.002 0.012 10.726", "C -0.003 0.012 12.617", "Si 1.536 4.454 13.245", "C 1.536 4.454 15.129", "Si -0.003 3.566 15.763", "C 1.537 0.900 7.616", "Si 3.075 1.789 8.207", "C 3.075 1.789 10.091", "Si -1.541 2.677 10.726", "C -1.541 2.677 12.617", "Si 3.075 1.789 13.245", "C 3.075 1.789 15.129", "Si 1.536 0.900 15.763", "C 3.075 3.566 7.616", "Si -1.541 4.454 8.207", "C -1.541 4.454 10.091", "Si 3.075 0.012 10.726", "C 3.075 0.012 12.617", "Si -1.541 4.454 13.245", "C -1.541 4.454 15.129", "Si 3.075 3.565 15.763", "C 4.614 0.900 7.616", "Si -0.002 1.789 8.207", "C -0.002 1.789 10.091", "Si 1.536 2.677 10.726", "C 1.536 2.677 12.617", "Si -0.003 1.789 13.245", "C -0.003 1.789 15.129", "Si 4.614 0.900 15.763", "H -0.002 3.566 6.517", "H 1.537 0.900 6.517", "H 3.075 3.566 6.517", "H 4.614 0.900 6.517", "C -0.003 3.565 17.654", "Si 1.536 4.454 18.282", "C 1.536 4.454 20.166", "Si -0.003 0.011 20.800", "C -0.002 0.011 22.691", "Si 1.537 4.453 23.319", "C 1.537 4.453 25.203", "Si -0.002 3.565 25.838", "C -0.001 3.564 27.730", "Si 1.538 4.453 28.356", "C 1.538 4.452 30.233", "Si 0.000 0.010 30.877", "C 1.536 0.900 17.654", "Si 3.075 1.788 18.282", "C 3.075 1.788 20.166", "Si -1.541 2.677 20.800", "C -1.541 2.676 22.691", "Si 3.075 1.788 23.319", "C 3.076 1.788 25.203", "Si 1.537 0.899 25.838", "C 1.538 0.899 27.730", "Si 3.077 1.787 28.355", "C 3.077 1.787 30.232", "Si -1.539 2.675 30.877", "C 3.075 3.565 17.654", "Si -1.542 4.454 18.281", "C -1.541 4.454 20.166", "Si 3.075 0.011 20.800", "C 3.075 0.011 22.691", "Si -1.541 4.453 23.319", "C -1.541 4.453 25.203", "Si 3.076 3.565 25.838", "C 3.076 3.564 27.730", "Si -1.540 4.453 28.356", "C -1.539 4.452 30.233", "Si 3.077 0.010 30.877", "C 4.614 0.900 17.654", "Si -0.003 1.788 18.282", "C -0.003 1.788 20.166", "Si 1.536 2.677 20.801", "C 1.536 2.676 22.691", "Si -0.002 1.788 23.319", "C -0.002 1.788 25.203", "Si 4.615 0.899 25.838", "C 4.615 0.899 27.730", "Si -0.001 1.787 28.355", "C 0.000 1.787 30.232", "Si 1.538 2.675 30.877", "Ti 0.002 0.009 35.308", "Ti 3.081 3.563 37.697", "Ti -1.539 4.452 32.931", "C -1.536 4.451 36.610", "C 3.080 3.563 34.055", "Ti -1.537 2.675 35.308", "Ti 4.619 0.898 37.697", "Ti 0.000 1.787 32.931", "C 0.003 1.786 36.610", "C 4.619 0.898 34.055", "Ti 3.080 0.009 35.308", "Ti 0.003 3.563 37.697", "Ti 1.539 4.452 32.931", "C 1.542 4.451 36.610", "C 0.002 3.563 34.055", "Ti 1.541 2.675 35.308", "Ti 1.542 0.898 37.697", "Ti 3.078 1.787 32.931", "C 3.080 1.786 36.610", "C 1.541 0.898 34.055", "Ti 3.086 3.561 41.746", "Si 0.005 0.009 39.733", "C -1.529 4.449 42.856", "Ti 0.011 0.006 44.130", "Ti -1.525 4.447 46.520", "Si 0.014 0.005 48.549", "C 3.089 3.560 45.419", "Ti 4.625 0.896 41.746", "Si -1.534 2.674 39.733", "C 0.010 1.784 42.856", "Ti -1.528 2.672 44.130", "Ti 0.014 1.782 46.520", "Si -1.525 2.670 48.549", "C 4.628 0.894 45.419", "Ti 0.008 3.561 41.746", "Si 3.082 0.009 39.733", "C 1.548 4.449 42.856", "Ti 3.088 0.006 44.130", "Ti 1.553 4.447 46.520", "Si 3.092 0.005 48.549", "C 0.011 3.560 45.419", "Ti 1.547 0.896 41.746", "Si 1.544 2.674 39.733", "C 3.087 1.784 42.856", "Ti 1.550 2.672 44.130", "Ti 3.092 1.782 46.520", "Si 1.553 2.670 48.549", "C 1.550 0.894 45.419", "H 0.014 0.005 50.035", "H -1.525 2.670 50.035", "H 3.092 0.005 50.035", "H 1.552 2.670 50.035"], "doped": ["C -0.002 3.566 6.679", "Si 1.537 4.454 7.270", "C 1.537 4.454 9.154", "Si -0.002 0.012 9.789", "C -0.001 0.012 11.681", "Si 1.538 4.454 12.308", "C 1.539 4.454 14.193", "Si 0.000 3.566 14.828", "C 1.537 0.900 6.679", "Si 3.075 1.789 7.270", "C 3.076 1.789 9.154", "Si -1.540 2.677 9.789", "C -1.540 2.677 11.681", "Si 3.077 1.789 12.308", "C 3.077 1.789 14.193", "Si 1.539 0.900 14.828", "C 3.075 3.566 6.679", "Si -1.541 4.454 7.270", "C -1.540 4.454 9.154", "Si 3.076 0.012 9.789", "C 3.077 0.012 11.681", "Si -1.540 4.454 12.308", "C -1.539 4.454 14.193", "Si 3.078 3.566 14.828", "C 4.614 0.900 6.679", "Si -0.002 1.789 7.270", "C -0.002 1.789 9.154", "Si 1.537 2.677 9.790", "C 1.538 2.677 11.681", "Si -0.001 1.789 12.308", "C 0.000 1.789 14.193", "Si 4.616 0.900 14.827", "H -0.002 3.566 5.579", "H 1.537 0.900 5.579", "H 3.075 3.566 5.579", "H 4.614 0.900 5.579", "C 0.000 3.566 16.719", "Si 1.539 4.454 17.346", "C 1.540 4.454 19.231", "Si 0.001 0.012 19.866", "C 0.001 0.012 21.758", "Si 1.540 4.451 22.383", "C 1.541 4.450 24.268", "Si -0.002 3.568 24.912", "C -0.003 3.568 26.809", "Si 1.541 4.484 27.405", "C 1.541 4.492 29.291", "Si 0.002 0.011 30.099", "C 1.539 0.900 16.719", "Si 3.078 1.789 17.346", "C 3.079 1.789 19.231", "Si -1.538 2.677 19.866", "C -1.537 2.677 21.758", "Si 3.077 1.790 22.384", "C 3.076 1.791 24.269", "Si 1.541 0.895 24.912", "C 1.540 0.894 26.809", "Si 3.105 1.774 27.404", "C 3.112 1.770 29.290", "Si -1.538 2.674 30.097", "C 3.078 3.566 16.719", "Si -1.538 4.454 17.347", "C -1.538 4.454 19.232", "Si 3.079 0.012 19.866", "C 3.079 0.012 21.758", "Si -1.537 4.454 22.385", "C -1.537 4.454 24.270", "Si 3.084 3.568 24.912", "C 3.085 3.569 26.809", "Si -1.537 4.454 27.487", "C -1.536 4.453 29.396", "Si 3.081 0.013 30.097", "C 4.617 0.900 16.718", "Si 0.000 1.789 17.346", "C 0.001 1.789 19.231", "Si 1.540 2.677 19.863", "C 1.540 2.677 21.753", "Si 0.004 1.790 22.383", "C 0.006 1.791 24.268", "Si 4.618 0.900 24.878", "C 4.618 0.900 26.752", "Si -0.025 1.773 27.405", "C -0.031 1.769 29.291", "Si 1.540 2.677 29.512", "Ti 0.016 0.004 35.341", "Ti 3.086 3.560 37.698", "Ti -1.535 4.453 32.938", "C -1.526 4.448 36.613", "C 3.104 3.569 34.020", "Ti -1.529 2.679 35.335", "Ti 4.624 0.897 37.705", "Ti -0.040 1.746 33.015", "C 0.012 1.784 36.609", "C 4.626 0.896 34.091", "Ti 3.082 0.004 35.335", "Ti 0.010 3.561 37.703", "Ti 1.556 4.512 33.015", "C 1.550 4.448 36.609", "C -0.007 3.571 34.015", "Ti 1.551 2.671 35.325", "Ti 1.548 0.897 37.698", "Ti 3.145 1.751 33.003", "C 3.088 1.784 36.608", "C 1.550 0.877 34.020", "Ti 3.089 3.559 41.750", "Si 0.023 0.000 39.739", "C -1.526 4.448 42.859", "Ti 0.012 0.006 44.130", "Ti -1.525 4.447 46.520", "Si 0.014 0.005 48.549", "C 3.090 3.560 45.420", "Ti 4.628 0.895 41.744", "Si -1.537 2.678 39.736", "C 0.012 1.783 42.857", "Ti -1.526 2.671 44.130", "Ti 0.014 1.782 46.520", "Si -1.525 2.670 48.549", "C 4.629 0.894 45.420", "Ti 0.011 3.561 41.745", "Si 3.079 0.011 39.736", "C 1.550 4.449 42.857", "Ti 3.090 0.006 44.131", "Ti 1.553 4.447 46.520", "Si 3.092 0.005 48.549", "C 0.012 3.560 45.420", "Ti 1.551 0.896 41.750", "Si 1.560 2.666 39.735", "C 3.091 1.782 42.860", "Ti 1.551 2.671 44.130", "Ti 3.092 1.782 46.520", "Si 1.553 2.670 48.549", "C 1.551 0.894 45.420", "H 0.014 0.005 50.035", "H -1.525 2.670 50.035", "H 3.092 0.005 50.035", "H 1.552 2.670 50.035", "Cl -4.614 2.676 31.588"]}, "notes_on_the_results": {"warnings": ["The clean cell has a built-in field, so its band edges are followed to the boundary, and in r²SCAN its barriers change by 0.02 eV for each Å by which that is placed differently.", "In r²SCAN the segregation energy from 4H-SiC changes by +0.72 eV at the lower density, so the main value isn't a lone dopant's.", "In r²SCAN Cl lies lower inside Ti₃SiC₂ than on any site that was found at the interface.", "In r²SCAN the segregation energy from Ti₃SiC₂ changes by +2.26 eV at the lower density, so the main value isn't a lone dopant's."]}, "run_times": ["r²SCAN relaxation in our DFT code, 42 runs (136 to 137 atoms): 79 to 1,657 s each on 16 vCPUs (AMD EPYC, Intel Xeon).", "search of the dopant's sites with the learned potential PET-MAD (136 atoms): 293 s on 16 vCPUs (Intel Xeon).", "r²SCAN single point in our DFT code, 14 runs (136 to 137 atoms): 67 to 387 s each on 16 vCPUs (AMD EPYC).", "HSE06 single point in our DFT code, 8 runs (136 to 137 atoms): 188 to 347 s each on 32 vCPUs (AMD EPYC).", "r²SCAN relaxation in our DFT code, 5 runs (544 to 545 atoms): 137 to 2,352 s each on 32 vCPUs (AMD EPYC).", "r²SCAN single point in our DFT code, 4 runs (544 to 545 atoms): 354 to 1,096 s each on 32 vCPUs (AMD EPYC).", "r²SCAN band edges of a bulk crystal in our DFT code, 2 runs (8 atoms): 7 s each on 16 vCPUs (AMD EPYC).", "HSE06 band edges of a bulk crystal in our DFT code (8 atoms): 13 s on 16 vCPUs (AMD EPYC)."]}